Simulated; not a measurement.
{"formula": "RhTeS", "space_group": "P2_1/c", "property": "Bader charges", "method": {"name": "r²SCAN, with Bader's analysis of the density", "program": "our DFT code", "known_error": "In our tests on over 100 crystals, our DFT code's and VASP's mean charges of an element differed by 0.01 e in the median, and by about 0.3 e at most, in perchlorates, where our DFT code's match a calculation with all the electrons."}, "notes": ["A Bader charge is not an oxidation state: in a salt it's usually smaller, and in an alloy it also counts how the atoms share the space.", "Our own script averages the atoms' charges, and gives any maximum of the density on a bond between two like atoms of a non-metal or metalloid to those atoms.", "Electrons between the atoms, as in an electride, count as an atom's unless the density has a maximum there.", "The values leave out spin–orbit coupling."], "values": {"mean_charges_e": {"Rh": 0.16, "Te": 0.29, "S": -0.46}, "mean_basin_volumes_Å3": {"Rh": 16.2, "Te": 24.6, "S": 19.3}}, "structure": {"cell": {"a": 6.523, "b": 6.035, "c": 6.373, "beta": 106.83}, "sites": [["Rh", "4e", 0.2295, 0.0169, 0.2461], ["Te", "4e", 0.3558, 0.6245, 0.1558], ["S", "4e", 0.1318, 0.1285, 0.8643]], "relaxed_in": "r²SCAN", "starting_structure": "a calculated one from the Alexandria database"}, "ground_state": {"method": "r²SCAN", "program": "our DFT code", "energy_above_hull_meV_per_atom": 106, "magnetic_order": "none"}, "run_times": {"this_property": ["Our DFT code, r²SCAN single point with Bader charges (12 atoms, 392 k-points): 26 s on 16 vCPUs (Intel Xeon)."]}}